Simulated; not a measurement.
{"formula": "K3Np2PuS6", "space_group": "C2/m", "property": "orbital make-up of the electronic states", "method": {"name": "r²SCAN+rVV10, with Löwdin's projections of the states", "program": "our DFT code", "known_error": "In our tests on 61 crystals, our DFT code and VASP agreed within 0.05 eV on a centre and 1 point on a share nine times in ten, but another choice of orbitals often changes a share by 10 to 60% of itself, and typically moves a centre by 0.1 eV, or by 0.3 for an early metal's d and 0.7 for a metal's p."}, "notes": ["Our DFT code projects the states on free atoms' orbitals, made orthogonal by Löwdin's method, and our own script averages over energy, so counts and shares are approximate.", "A shell's centre is the mean energy of the middle 80% of its filled states, over all its element's atoms, and its marks are the means around their 10% and 90% points. Its count includes its share of the bonds, so a formally empty shell has one too.", "Energies are from the valence-band top, and states are counted down to −12 eV, or −17 for K 3p, Np 6d, Pu 6d and S 3p. A shell may have gaps between its marks, so its centre is a mean and needn't be a level. Weight in a distant band can pull a mark far out, and the centre too.", "In reality the 5f states of Np and Pu are much changed by spin–orbit coupling and by correlation, which are left out, so their figures are only a rough guide.", "The shares of the highest filled and the lowest empty state are means over any states that are degenerate with them. Those within 0.3 eV can differ, since a flatter band nearby can outweigh that state.", "The rest of the states lies in shells that aren't named, such as most elements' outer s, or in no orbital, as between the atoms. Most metals' empty p shells aren't projected on, so their neighbours' counts and shares take in part of that weight.", "The d shells of Np and Pu are wide enough to take in part of the neighbours' states, so their weight in the filled states can be too high.", "The remaining notes are on the crystal's structure and ground state.", "A partly filled 5f shell has several states in r²SCAN, and a calculation can end in one that is up to 0.1 eV per atom above the lowest, with another gap and another ranking of the magnetic orders.", "The ground state's moments on neptunium and plutonium are the spins alone, without the orbital moments that spin–orbit coupling brings. The real moments on neptunium and plutonium, and their order, may be quite different, or they may vanish.", "r²SCAN puts the filled 5f levels of neptunium and plutonium too high and the empty ones too low, so the real gap may be much wider than r²SCAN's.", "With spin–orbit coupling a gap in r²SCAN+rVV10 is usually too narrow, so it needn't be nearer the real one than the gap without.", "r²SCAN+rVV10 can choose the wrong magnetic order, or give one to a crystal that really has none."], "caution": "The crystal's structure or ground state is in some doubt; see the notes after the results.", "values": {"filled_shells": {"K 3p": {"electrons_per_atom": 6.0, "centre_eV": -14.42, "lower_mark_eV": -14.6, "upper_mark_eV": -14.1}, "Np 6d": {"electrons_per_atom": 1.9, "centre_eV": null, "lower_mark_eV": null, "upper_mark_eV": -2.5}, "Np 5f": {"electrons_per_atom": 4.1, "centre_eV": -0.65, "lower_mark_eV": -2.2, "upper_mark_eV": -0.2}, "Pu 6d": {"electrons_per_atom": 2.0, "centre_eV": null, "lower_mark_eV": null, "upper_mark_eV": -2.3}, "Pu 5f": {"electrons_per_atom": 5.3, "centre_eV": -0.75, "lower_mark_eV": -2.2, "upper_mark_eV": -0.2}, "S 3p": {"electrons_per_atom": 4.7, "centre_eV": -3.14, "lower_mark_eV": -4.2, "upper_mark_eV": -2.4}}, "shares_within_0.3_eV_of_the_valence_band_top_percent": {"Np 5f": 48, "Pu 5f": 38, "S 3p": 9, "Np 6d": 2, "Pu 6d": 2, "the rest": 1}, "shares_within_0.3_eV_of_the_conduction_band_bottom_percent": {"Pu 5f": 76, "Np 6d": 8, "S 3p": 6, "Np 5f": 6, "Pu 6d": 1, "the rest": 3}, "shares_of_the_highest_filled_state_percent": {"Np 5f": 54, "Pu 5f": 23, "S 3p": 21, "Np 6d": 1, "the rest": 1}, "shares_of_the_lowest_empty_state_percent": {"Pu 5f": 71, "Np 6d": 16, "S 3p": 4, "Pu 6d": 3, "Np 5f": 2, "the rest": 4}, "other_spins_edge_below_the_valence_band_top_eV": 2.12, "other_spins_edge_above_the_conduction_band_bottom_eV": 0.64, "top_and_bottom_have_opposite_spins": false}, "structure": {"cell": {"a": 7.175, "b": 12.407, "c": 7.635, "beta": 108.3}, "sites": [["K", "2a", 0, 0, 0], ["K", "4g", 0, 0.3333, 0], ["Np", "4h", 0, 0.1665, 0.5], ["Pu", "2d", 0, 0.5, 0.5], ["S", "4i", 0.2358, 0, 0.7076], ["S", "8j", 0.2353, 0.3335, 0.7072]], "relaxed_in": "r²SCAN+rVV10", "starting_structure": "a calculated one from the Alexandria database"}, "ground_state": {"method": "r²SCAN+rVV10", "program": "our DFT code", "energy_above_hull_meV_per_atom": 0, "magnetic_order": "ferromagnetic", "kind_of_order_is_decided_in_this_method": false}, "notes_on_the_results": {"notes": ["Part of Np 6d lies far down, among the s bands, which pull its lower mark down to −12.8 eV, and can pull its centre too, which comes out at −4.74 eV, so neither is given as a value.", "Part of Pu 6d lies far down, among the s bands, which pull its lower mark down to −12.8 eV, and can pull its centre too, which comes out at −5.14 eV, so neither is given as a value.", "The highest energy at which K 3p holds most of the states is −14.30 eV, and the next band begins 0.80 eV above that.", "The remaining notes are on the crystal's structure and ground state.", "The magnetic order is undecided, since the lowest states are too close to rank with confidence."]}, "run_times": {"this_property": ["Our DFT code, r²SCAN+rVV10 single point with density of states (12 atoms, 100 k-points, 800-point k-mesh for the density of states, spin-polarised): 2.5 min on 16 vCPUs (AMD EPYC)."]}}